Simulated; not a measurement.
{"material": "amorphous SiO₂/largely crystalline HfO₂ with an oxide layer of 50% Al and 50% P", "family": "dipole layers between amorphous silica and largely crystalline hafnia", "design": {"dopant": "P", "codopant": "Al", "share": 50}, "added_cations_1e14_per_cm2": {"Al": 3.63, "P": 3.63}, "method": "Learned potentials made this structure. NEP89 quenched the two films, and PET-MAD relaxed them, and then, with every mass set to 25 u, melted the middle of the stack at 5000 K, held it at 3200 K for 4.5 ps, cooled it to 1400 K in 9 ps and then to 100 K, and relaxed it. r²SCAN at 500 eV (PAW, Γ point, dipole correction) then relaxed it for up to 12 steps, towards 0.12 eV/Å. Atoms tagged 0 stayed where the potentials put them, and those tagged 2 moved as one body. The undoped stacks' and crystalline oxides' values were calculated beforehand in the DFT code, with the same PAW files. A threshold shift is the vacuum step of a blank, which is the same stack with a layer of HfO₂, less this stack's. In trials with P alone, no chain of bonds joined the silica to the hafnia in 3 of 16 cells. The shift of such a cell is that of two separate faces with the oxide between them, and not of a bonded gate stack.", "check_against_measurements": "This method missed its check: for six elements, differences between mean shifts were 0.32 V off, where 0.25 was allowed and predicting no change gives 0.44. That supports a large change's direction, and not its size. The other quantities are unchecked. Measured with Al alone, in other stacks: +40 mV for each 10¹⁴/cm² (Suarez-Segovia et al., IEEE Electron Device Letters), and +0.12 V for 0.56 nm of its oxide (Zheng et al., IEEE Transactions on Electron Devices, 2022). No measured shift was compared for P.", "limits": "There is no silicon channel, gate metal or fixed charge, and the layer was put at the interface by hand. The potentials have no explicit long-range electrostatics. PET-MAD's energies favour large dipoles more than r²SCAN's do, so it probably exaggerates differences between layers. The slab's free faces can set its gap. The melt's height is fixed by an assumed volume for each oxide, which the added thickness mostly repeats.", "note": "This is one small glass. Its step scatters from glass to glass by 0.6 to 1.2 V, depending on the layer, so only the mean of many is a prediction. A state's shares are as the DFT code divides it among the atoms, and another division would give other shares.", "zero_of_the_shifts": "The blank only adds HfO₂ to HfO₂, which should shift nothing, yet its vacuum step lies 0.26 ± 0.05 V from that of the stack with no layer, for an unknown cause. So the zero of these shifts is unsure by about that much, and those from the blank were mostly more negative than the measured ones. This layer's mean shift is negative from the blank and positive from the stack with no layer, so the calculation doesn't show which way it moves a threshold.", "threshold_shift_of_all_cells_V": {"mean": -0.025, "standard_error": 0.11, "cells": 124, "mean_from_the_stack_with_no_layer": 0.246}, "r2SCAN": {"vacuum_step_hafnia_less_silica_eV": -1.991, "slab_gap_eV": 4.455, "highest_filled_state_shares": {"O": 0.94, "Si": 0.02, "Hf": 0.02, "Al": 0.02, "P": 0.0}, "lowest_empty_state_shares": {"O": 0.4, "Si": 0.0, "Hf": 0.6, "Al": 0.0, "P": 0.0}, "threshold_shift_V": 0.166, "largest_force_left_eV_per_angstrom": 0.105, "dopants": {"Al": {"effective_coordination_number": 3.67, "oxygen_bond_angstrom": 1.743, "share_of_its_oxygens_on_Si": 0.43, "share_of_its_oxygens_on_Hf": 0.21}, "P": {"effective_coordination_number": 3.98, "oxygen_bond_angstrom": 1.54, "share_of_its_oxygens_on_Si": 0.12, "share_of_its_oxygens_on_Hf": 0.56}}, "Si_O_Si_bridges": 44, "oxygens_on_one_Si": 8, "O_O_bonds": 0}, "structure_from_the_learned_potentials": {"cell_angstrom": [10.5, 10.5, 30.0], "elements": "O Si O O O O O O Si Si O O O Si O O O Si O O Si O O O Si Si O Si Si Si Si O O O O O O Si Si O Si O Si O O O O O Si Si O O O Si O O O Si O O Si O Si O O Si Si O O O O O Hf O O O Hf O O O O O O O O O Hf O Hf O O O O O O O Hf O O O O O Hf O Hf O O O Hf O Hf Hf Hf O O O Hf O Hf Hf O O O Hf Hf O Hf O Hf O O Hf O O O Hf O Hf Hf Hf O Hf O O O O O O Al O P O Al O O O O O O P O Al P Al O O P O", "tags": "110000110001111101010001101100011000100010010101110001001001010101101000212111222211222212122122111221111212222212121111211221222122111112122111111111111111111111111111", "positions_angstrom": [[3.14, 10.467, 12.668], [0.693, 1.247, 9.545], [7.84, 9.416, 5.963], [8.157, 5.403, 7.753], [1.144, 0.239, 6.21], [3.814, 4.537, 5.951], [6.63, 8.686, 10.514], [6.881, 0.897, 9.931], [5.002, 1.686, 6.486], [2.759, 5.348, 6.913], [5.724, 2.92, 5.74], [2.817, 2.426, 11.783], [4.672, 10.313, 10.53], [4.674, 0.085, 12.163], [7.061, 4.866, 12.194], [5.581, 6.973, 12.423], [7.448, 3.324, 9.261], [0.547, 7.822, 14.119], [1.737, 1.59, 8.332], [5.155, 1.614, 12.533], [8.158, 5.497, 6.125], [0.932, 2.723, 6.012], [3.029, 6.828, 6.332], [9.318, 4.752, 10.221], [9.27, 9.009, 11.989], [9.995, 9.21, 9.016], [9.655, 8.628, 10.462], [10.092, 3.746, 11.248], [6.322, 9.556, 6.53], [4.019, 7.942, 6.948], [8.679, 4.283, 8.803], [5.368, 5.666, 10.252], [0.106, 8.557, 12.788], [1.177, 5.092, 6.812], [6.14, 9.698, 8.147], [0.122, 8.522, 5.967], [0.8, 1.252, 13.078], [4.744, 5.787, 8.81], [5.435, 4.437, 6.194], [9.903, 0.354, 9.065], [5.624, 5.456, 11.839], [5.652, 0.36, 5.869], [0.051, 3.935, 6.59], [8.962, 1.422, 14.828], [9.838, 3.474, 7.985], [5.076, 2.912, 10.321], [8.956, 8.503, 8.003], [1.514, 0.408, 10.661], [2.02, 1.01, 12.091], [6.227, 2.283, 9.376], [4.578, 7.365, 8.384], [5.369, 8.294, 6.116], [9.338, 4.465, 5.636], [6.468, 8.296, 12.101], [8.583, 6.984, 5.725], [2.973, 9.179, 6.857], [1.268, 6.424, 14.018], [1.333, 9.26, 6.814], [5.412, 1.902, 8.031], [4.529, 4.364, 12.389], [9.041, 8.372, 6.381], [5.692, 9.524, 12.838], [1.845, 1.586, 6.713], [8.014, 8.111, 12.549], [5.596, 4.886, 7.757], [4.377, 2.851, 11.782], [6.074, 9.99, 9.73], [3.397, 1.702, 6.303], [8.931, 0.051, 12.23], [3.217, 5.222, 8.496], [0.969, 8.95, 8.371], [6.674, 5.241, 5.496], [6.516, 7.767, 24.078], [2.044, 2.894, 17.452], [10.472, 6.028, 24.451], [9.533, 6.053, 20.831], [0.495, 2.383, 16.453], [9.126, 2.525, 20.757], [2.414, 9.525, 24.499], [5.218, 9.516, 24.448], [2.732, 4.269, 22.675], [0.013, 4.28, 22.488], [4.103, 9.458, 20.822], [6.52, 2.297, 19.911], [2.414, 6.019, 24.492], [7.988, 0.77, 22.687], [6.514, 0.768, 24.075], [7.66, 9.521, 24.504], [0.009, 4.109, 20.422], [0.019, 0.771, 22.491], [5.906, 10.334, 18.583], [10.464, 2.532, 24.442], [2.738, 0.77, 22.683], [9.937, 7.135, 18.635], [5.269, 7.761, 22.49], [7.991, 7.774, 22.694], [2.956, 9.344, 19.067], [9.375, 4.361, 18.81], [6.68, 9.66, 20.728], [5.262, 4.266, 22.482], [2.408, 2.524, 24.493], [3.491, 0.86, 19.144], [5.157, 0.82, 20.354], [1.091, 9.872, 19.63], [2.743, 2.8, 19.252], [0.021, 7.786, 22.499], [1.169, 2.305, 20.4], [7.985, 4.276, 22.682], [3.852, 6.018, 22.965], [7.655, 2.521, 24.493], [9.103, 6.024, 22.978], [1.264, 4.273, 24.071], [3.125, 6.074, 19.017], [5.267, 0.763, 22.487], [1.764, 4.716, 19.734], [5.217, 6.012, 24.443], [5.587, 7.706, 20.444], [9.576, 7.585, 14.956], [0.091, 7.918, 20.391], [8.176, 5.998, 18.775], [5.213, 2.519, 24.44], [1.996, 7.585, 19.919], [2.255, 6.558, 17.376], [1.27, 7.774, 24.081], [1.265, 0.773, 24.076], [4.392, 7.751, 18.846], [3.854, 9.52, 22.97], [7.66, 6.017, 24.502], [9.098, 2.525, 22.968], [4.211, 4.297, 18.835], [10.47, 9.532, 24.462], [3.849, 2.52, 22.964], [4.18, 2.631, 20.861], [4.288, 6.039, 20.85], [6.952, 4.343, 18.539], [8.116, 2.604, 18.527], [6.778, 6.061, 20.301], [6.51, 4.268, 24.07], [10.225, 0.775, 20.139], [9.107, 9.524, 22.982], [2.739, 7.772, 22.686], [5.646, 4.219, 20.215], [10.039, 1.774, 18.307], [9.438, 9.474, 20.914], [0.467, 8.771, 17.023], [7.204, 1.728, 16.766], [10.416, 5.756, 16.338], [1.592, 8.853, 14.869], [7.989, 4.126, 13.382], [8.005, 6.269, 16.539], [1.496, 9.589, 16.24], [9.08, 3.018, 12.44], [0.74, 4.805, 13.833], [8.32, 0.219, 19.021], [0.824, 3.471, 14.873], [0.162, 2.538, 10.366], [9.072, 5.238, 14.325], [1.012, 0.5, 15.982], [2.811, 9.581, 17.009], [9.167, 6.195, 15.573], [0.604, 4.562, 12.14], [9.585, 1.354, 13.127], [7.167, 9.732, 19.224], [0.626, 7.028, 17.341], [8.988, 3.257, 16.472], [7.337, 8.222, 18.913], [8.017, 2.356, 15.645], [7.205, 3.171, 14.631]]}, "structure_after_r2SCAN": {"cell_angstrom": [10.5, 10.5, 30.0], "elements": "O Si O O O O O O Si Si O O O Si O O O Si O O Si O O O Si Si O Si Si Si Si O O O O O O Si Si O Si O Si O O O O O Si Si O O O Si O O O Si O O Si O Si O O Si Si O O O O O Hf O O O Hf O O O O O O O O O Hf O Hf O O O O O O O Hf O O O O O Hf O Hf O O O Hf O Hf Hf Hf O O O Hf O Hf Hf O O O Hf Hf O Hf O Hf O O Hf O O O Hf O Hf Hf Hf O Hf O O O O O O Al O P O Al O O O O O O P O Al P Al O O P O", "tags": "110000110001111101010001101100011000100010010101110001001001010101101000212111222211222212122122111221111212222212121111211221222122111112122111111111111111111111111111", "positions_angstrom": [[3.218, 10.502, 12.66], [0.707, 1.235, 9.542], [7.84, 9.416, 5.963], [8.157, 5.403, 7.753], [1.144, 0.239, 6.21], [3.814, 4.537, 5.951], [6.734, 8.719, 10.523], [6.919, 0.904, 9.912], [5.002, 1.686, 6.486], [2.759, 5.348, 6.913], [5.724, 2.92, 5.74], [2.9, 2.459, 11.776], [4.73, 10.306, 10.54], [4.756, 0.107, 12.164], [7.173, 4.922, 12.256], [5.702, 7.008, 12.404], [7.448, 3.324, 9.261], [0.881, 7.916, 13.977], [1.737, 1.59, 8.332], [5.239, 1.637, 12.526], [8.158, 5.497, 6.125], [0.932, 2.723, 6.012], [3.029, 6.828, 6.332], [9.345, 4.77, 10.203], [9.38, 9.07, 11.988], [9.995, 9.21, 9.016], [9.712, 8.616, 10.469], [10.178, 3.785, 11.198], [6.322, 9.556, 6.53], [4.019, 7.942, 6.948], [8.679, 4.283, 8.803], [5.404, 5.669, 10.252], [0.272, 8.724, 12.758], [1.177, 5.092, 6.812], [6.14, 9.698, 8.147], [0.122, 8.522, 5.967], [0.899, 1.307, 13.064], [4.744, 5.787, 8.81], [5.435, 4.437, 6.194], [9.903, 0.354, 9.065], [5.732, 5.483, 11.836], [5.652, 0.36, 5.869], [0.051, 3.935, 6.59], [9.162, 1.438, 14.755], [9.838, 3.474, 7.985], [5.114, 2.928, 10.314], [8.956, 8.503, 8.003], [1.565, 0.43, 10.658], [2.106, 1.044, 12.069], [6.24, 2.277, 9.362], [4.578, 7.365, 8.384], [5.369, 8.294, 6.116], [9.338, 4.465, 5.636], [6.583, 8.339, 12.111], [8.583, 6.984, 5.725], [2.973, 9.179, 6.857], [1.572, 6.516, 13.748], [1.333, 9.26, 6.814], [5.412, 1.902, 8.031], [4.644, 4.384, 12.405], [9.041, 8.372, 6.381], [5.78, 9.555, 12.843], [1.845, 1.586, 6.713], [8.131, 8.184, 12.591], [5.596, 4.886, 7.757], [4.461, 2.878, 11.787], [6.124, 9.992, 9.727], [3.397, 1.702, 6.303], [9.02, 0.118, 12.154], [3.217, 5.222, 8.496], [0.969, 8.95, 8.371], [6.674, 5.241, 5.496], [7.276, 7.792, 23.98], [2.664, 2.888, 17.313], [11.232, 6.054, 24.353], [10.279, 6.074, 20.754], [1.088, 2.435, 16.317], [9.874, 2.54, 20.665], [3.174, 9.55, 24.4], [5.979, 9.541, 24.349], [3.493, 4.294, 22.576], [0.774, 4.306, 22.39], [4.812, 9.483, 20.699], [7.234, 2.336, 19.891], [3.175, 6.044, 24.394], [8.749, 0.796, 22.589], [7.275, 0.793, 23.976], [8.421, 9.546, 24.406], [0.744, 4.135, 20.318], [0.78, 0.797, 22.393], [6.627, 10.346, 18.52], [11.225, 2.557, 24.344], [3.499, 0.795, 22.585], [10.643, 7.128, 18.567], [6.03, 7.787, 22.391], [8.752, 7.8, 22.595], [3.679, 9.389, 18.892], [10.081, 4.39, 18.729], [7.409, 9.693, 20.663], [6.022, 4.292, 22.383], [3.169, 2.549, 24.395], [4.231, 0.887, 18.998], [5.872, 0.853, 20.257], [1.825, 9.899, 19.484], [3.46, 2.823, 19.078], [0.782, 7.811, 22.4], [1.898, 2.322, 20.236], [8.746, 4.301, 22.583], [4.613, 6.044, 22.866], [8.416, 2.546, 24.395], [9.864, 6.05, 22.879], [2.025, 4.298, 23.973], [3.819, 6.102, 18.869], [6.028, 0.788, 22.388], [2.491, 4.733, 19.62], [5.978, 6.037, 24.345], [6.272, 7.752, 20.329], [9.986, 7.66, 14.922], [0.838, 7.939, 20.292], [8.867, 6.03, 18.733], [5.974, 2.545, 24.342], [2.732, 7.621, 19.798], [2.87, 6.541, 17.258], [2.031, 7.8, 23.983], [2.026, 0.798, 23.978], [5.094, 7.779, 18.702], [4.615, 9.545, 22.872], [8.421, 6.043, 24.404], [9.859, 2.55, 22.87], [4.918, 4.324, 18.712], [11.231, 9.558, 24.364], [4.609, 2.546, 22.865], [4.873, 2.656, 20.755], [4.991, 6.072, 20.73], [7.649, 4.377, 18.52], [8.804, 2.641, 18.504], [7.48, 6.112, 20.252], [7.271, 4.294, 23.971], [10.964, 0.795, 20.009], [9.868, 9.55, 22.884], [3.5, 7.797, 22.588], [6.328, 4.264, 20.135], [10.713, 1.813, 18.193], [10.189, 9.495, 20.81], [1.03, 8.774, 16.927], [7.694, 1.859, 16.847], [10.951, 5.821, 16.197], [2.011, 8.87, 14.722], [8.211, 4.261, 13.41], [8.548, 6.307, 16.565], [2.012, 9.606, 16.102], [9.213, 3.1, 12.439], [1.096, 4.864, 13.671], [9.034, 0.245, 18.948], [1.342, 3.582, 14.756], [0.179, 2.535, 10.345], [9.432, 5.319, 14.284], [1.522, 0.522, 15.865], [3.359, 9.59, 16.822], [9.645, 6.258, 15.526], [0.756, 4.594, 12.014], [9.692, 1.409, 13.051], [7.892, 9.756, 19.164], [1.247, 7.03, 17.211], [9.553, 3.268, 16.39], [8.056, 8.252, 18.845], [8.434, 2.452, 15.661], [7.571, 3.352, 14.766]]}, "run_times": ["melt and quench of 2 cells with the learned potential PET-MAD, 64 runs (168 atoms): 2,604 to 7,128 s each on 4 vCPUs (AMD EPYC, Intel Xeon).", "r²SCAN relaxation, 127 runs (168 atoms): 114 to 1,436 s each on 16 vCPUs (AMD EPYC, Intel Xeon).", "HSE06 single point, 4 runs (168 atoms): 409 to 771 s each on 16 vCPUs (AMD EPYC, Intel Xeon)."]}